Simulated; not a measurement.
{"formula": "BaMg2Ga4Al", "space_group": "R-3m", "property": "electric field gradients and quadrupole couplings", "method": {"name": "r²SCAN", "program": "dft", "known_error": "In our tests on 74 crystals, 83 quadrupole couplings of various elements lay typically 10% from the measured ones, and within 25% four times in five, though small ones can be far off."}, "notes": ["The gradients are for atoms at rest. Vzz is the tensor's principal value of largest size. A coupling is the size of eQVzz/h, for the isotope's tabulated quadrupole moment Q (Stone, IAEA, INDC(NDS)-0833, 2021). A site's number counts its element's sites in the structure's order."], "caution": "Some of these results are doubtful; see the notes after them.", "values": {"sites": {"Ba": {"Vzz_1e21_V_per_m2": -3.82, "asymmetry": 0.0, "isotope": "137Ba", "quadrupole_coupling_size_MHz": 21.8, "highest_NQR_line_MHz": 10.9}, "Mg": {"Vzz_1e21_V_per_m2": 0.36, "asymmetry": 0.0, "isotope": "25Mg", "quadrupole_coupling_size_MHz": 1.72, "highest_NQR_line_MHz": 0.516}, "Ga1": {"Vzz_1e21_V_per_m2": -2.33, "asymmetry": 0.0, "isotope": "69Ga", "quadrupole_coupling_size_MHz": 9.63, "highest_NQR_line_MHz": 4.82}, "Ga2": {"Vzz_1e21_V_per_m2": -3.12, "asymmetry": 0.0, "isotope": "69Ga", "quadrupole_coupling_size_MHz": 12.9, "highest_NQR_line_MHz": 6.46}, "Al": {"Vzz_1e21_V_per_m2": -2.67, "asymmetry": 0.0, "Vzz_axis": "along c (towards a neighbouring Ga)", "isotope": "27Al", "quadrupole_coupling_size_MHz": 9.46, "highest_NQR_line_MHz": 2.84}}}, "structure": {"cell": {"a": 4.682, "c": 28.614}, "sites": [["Ba", "3a", 0, 0, 0], ["Mg", "6c", 0, 0, 0.2301], ["Ga", "6c", 0, 0, 0.1293], ["Ga", "6c", 0, 0, 0.4085], ["Al", "3b", 0, 0, 0.5]], "relaxed_in": "r²SCAN", "starting_structure": "a calculated one from the Alexandria database"}, "ground_state": {"method": "r²SCAN", "program": "dft", "energy_above_hull_meV_per_atom": 133, "magnetic_order": "none"}, "notes_on_the_results": {"notes": ["By Löwdin's projections, Al's p orbital along the axis of Vzz holds 0.75 electrons, and the two across it 0.66 each on average. These counts move charge from anions to cations, so they compare only between sites with like neighbours, and to about 0.03 electron. In our tests an imbalance of under 0.2 electron followed the gradient poorly.", "At Ba, Mg, Ga1 and Ga2, a coarser mesh of k-points may change the gradient by up to a quarter, or by 0.04 × 10²¹ V/m² where it is small."]}, "run_times": {"this_property": ["r²SCAN single point with electric field gradients, 2 runs (8 atoms): 8 s (1,323 k-points) and 12 s (2,700 k-points) on 16 vCPUs (AMD EPYC).", "r²SCAN single point (8 atoms, 578 k-points): 20 s on 4 vCPUs (AMD EPYC).", "Together these used 6.7 vCPU-minutes."]}}